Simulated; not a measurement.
{"formula": "Ca2Au3Zn4Al", "space_group": "P-4m2", "property": "optical response and colour of a metal", "method": {"name": "r²SCAN", "program": "dft", "known_error": "In our tests on 21 metals, its reflectance near 633 nm missed the measured one by 4 percentage points in the median, but by 19 to 28 in copper, TiN and AuAl₂, and in an earlier test by 38 in VN."}, "notes": ["The spectrum is that of independent particles, without local fields or spin–orbit coupling. The free electrons' damping isn't calculated, but taken as 0.1 eV. The transitions between bands are smeared by 0.1 eV, and their lifetimes, which would smooth peaks and dips, are left out.", "A reflectance is a flat surface's at normal incidence, and the colour is that of its mirror reflection in daylight. They and ε are means over polarisations. The film is free-standing and has that mean ε, and the sunlight is AM1.5G. The sphere is far smaller than the wavelength, and a value for a range is a mean over photon energy. The dip is the lowest clear local minimum from 390 to 750 nm, and its place is only rough.", "r²SCAN puts the filled d bands of Au too high, so any transitions from them begin too low, in a true metal by some tenths of an eV.", "The lowest plasmon is taken as the first energy at which ε₁ rises through zero with an ε₂ under 2, or under 5 if that zero is sharp. The strongest peak of energy loss can lie far higher. Over 8 eV ε₁ often grazes zero, so the plasmon can be many eV wide, and another zero could have counted. Its energy hasn't been tested against measurement."], "structure": {"cell": {"a": 4.123, "c": 11.479}, "sites": [["Ca", "2g", 0, 0.5, 0.2484], ["Au", "1a", 0, 0, 0], ["Au", "2g", 0, 0.5, 0.6403], ["Zn", "1c", 0.5, 0.5, 0.5], ["Zn", "1d", 0, 0, 0.5], ["Zn", "2g", 0, 0.5, 0.8611], ["Al", "1b", 0.5, 0.5, 0]], "relaxed_in": "r²SCAN", "starting_structure": "a calculated one from the Alexandria database"}, "values": {"unscreened_plasma_energy_of_free_electrons_eV": 5.68, "least_unscreened_plasma_energy_over_polarisations_eV": 3.98, "polarisation_of_plasmon_and_onset": "across c", "lowest_plasmon_eV": 10.86, "interband_onset_eV": null, "reflectance_percent": {"450 nm": 67, "550 nm": 74, "633 nm": 75, "650 nm": 74}, "permittivity_at_633_nm": {"ε1": -17, "ε2": 15}, "dip_in_reflectance": {"wavelength_nm": 700, "reflectance_percent": 71}, "interband_ε2": {"0.5 eV": 90, "0.75 eV": 49, "1 eV": 32, "1.25 eV": 21, "1.5 eV": 20, "2 eV": 14, "3 eV": 4.9, "5 eV": 5.6}, "plasmonic_quality_−ε1/ε2_at_633_nm": 1.1, "colour_CIELAB": {"L*": 89, "a*": -1, "b*": 6, "C*": 6}, "sunlight_absorbed_by_an_opaque_piece_percent": 25, "daylight_through_a_10_nm_film_percent": 32, "width_of_hyperbolic_range_eV": 0.0, "absorption_of_a_small_sphere_in_water_um2_per_um3": {"400 to 700 nm": 25, "700 to 1350 nm": 3.6}, "mean_interband_ε2_from_800_to_2500_nm": 38}, "ground_state": {"method": "r²SCAN", "program": "dft", "energy_above_hull_meV_per_atom": 42, "magnetic_order": "none"}, "notes_on_the_results": {"notes": ["The free electrons' plasma energy is 5.68 eV (6.4 across c and 4.0 along c). The plasmon is given for light polarised across c, where the crystal conducts best. With the transitions between bands, the lowest plasmon lies at 10.86 eV, where that polarisation's ε₁ rises through zero and ε₂, with the free electrons' part, is 1.3.", "Up to 8 eV, the mean ε₂ of the transitions between bands has a local peak of 5.8 at 4.2 eV. For light polarised across c, the ε₂ of the transitions between bands is already over 1 at 0.3 eV, the lowest energy that is looked at, so no onset is given. A clear window, in which it stays under 1 just above the plasmon, is looked for only where the plasmon lies under 5 eV.", "At 633 nm, depending on the polarisation, it reflects 73% across c and 78% along c, a contrast of 5 points.", "Between 0.5 and 5 eV, a small sphere of it in water absorbs with its most prominent peak at 3.54 eV, where its cross-section for each volume is 81 μm² per μm³ and ε is −2.7 + 4.2i for the polarisation that absorbs most. The sphere's plasmon needs ε₁ near −3.5 and a small ε₂."]}, "run_times": {"this_property": ["r²SCAN single point with independent-particle optics (10 atoms, 324 k-points, 162-point k-mesh for the optics, 136 bands, k·p interpolation between the k-points): 2.1 min on 4 vCPUs (AMD EPYC)."]}}